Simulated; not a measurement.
{"property": "migration barrier of a dopant or an impurity", "host": "Sc2O3", "host_structure": "bixbyite", "guest": "Sb", "defect": "interstitial Sb", "charge": 5, "unpaired_electrons": 0, "choice_of_charge": "A rough first look in r²SCAN tried the charges +5, +3, +1 and −1. This one was taken as the lowest of those over part of the gap. It needn't be the stable one at a given Fermi level.", "definition": "The highest point of the lowest path that was found on which the guest can travel without end in at least one direction, counted from the defect's lowest form (a form is a relaxed local minimum), at a fixed charge and spin. As for diffusion in equilibrium, the path needn't pass through that form, though a guest that starts there has to get out of it first. The guest may take a host atom's site while that atom stays beside it (within 3.3 Å for the lowest form, unless the path has a lower one, and about 4.7 Å on the way, or 0.3 Å more in the larger cell). It leaves out the energy to form the defect, and any trapping at others.", "method": "Plane-wave PAW DFT in our DFT code, on the host's r²SCAN lattice, with the supercell fixed and all atoms free. Forms were relaxed from many starts and joined by climbing-image elastic bands, in r²SCAN at 420 eV, in 80 sites with one mean-value k-point. The search then went on from its low forms and hops in 320 sites with the Γ point. In all it took 171 relaxations and 108 bands in r²SCAN. r²SCAN's barrier is from single points on the deciding structures, at 520 eV with one mean-value k-point. HSE06's adds to each of those the change from r²SCAN to HSE06 in the 80-site cell, where both relaxed the forms and the bands. HSE06 had no search of its own. The barrier has no spin polarisation. Single points at 420 eV, with the searches' k-points, then tested the lowest form and the highest saddle against r²SCAN's triplet and, if that lay under 2.5 eV above, against a start with opposite spins. Warnings about magnetism can come from those. A charged cell has a uniform background, and no correction, which would nearly cancel in a barrier. There is no zero-point, thermal, spin–orbit or added dispersion term.", "known_errors": "Against measured barriers of interstitials, r²SCAN missed 13 in covalent semiconductors, mostly silicon, by 0.11 eV on average (at worst 0.75 too low); 5 of H, Li and He in TiO₂, SnO₂ and In₂O₃ by 0.42 eV on average (at worst 1.15 too low); and 10 loosely measured ones, most in nitrides, by 0.43 eV on average (at worst 1.15 too low). HSE06 did about as well. None was of a halogen or in HfO₂, ZrO₂ or Al₂O₃, and a measured barrier can include trapping or be along a harder direction. The search can miss a lower form or path. A second one, with other random starts and twice the effort, moved 3 of 97 barriers by over 0.1 eV. VASP, on the same structures, came within 0.02 eV of 18 r²SCAN barriers of closed-shell defects in hosts with a gap, on average, and 0.11 at worst.", "doubts": ["Some of these results are doubtful; see the notes after them."], "migration_barrier_eV": {"r2SCAN": 3.21, "HSE06": 3.07}, "r2SCAN_barrier_is_for_travel": "in all three dimensions", "directions": {"about": "These are r²SCAN's as relaxed, and those by extent count from form A. Directions and planes are in the conventional cell, and stand for their equivalents, which together may span more dimensions than one path does. All but the lowest had a lighter search, and so are upper bounds.", "r2SCAN_barriers_by_extent_of_travel_eV": {"in all three dimensions": 3.21}, "if_it_never_rests_on_a_host_site": {"r2SCAN_barrier_eV": 2.26, "from_a_form_whose_r2SCAN_energy_is_eV": 0.96, "which_is": "Sb between the sites. Nearest to the guest are 6 O at 1.97 to 2.02 Å."}}, "path": {"about": "Structures and energies here are r²SCAN's as relaxed, before the final single points, and energies count from form A. A letter stands for all of a form's copies by symmetry, and a hop may be taken either way. Up to five of the lowest forms are listed, with those on the path. Other atoms than those named may lie well off their sites.", "forms": {"A": {"r2SCAN_energy_eV": 0.0, "is": "Sb on a site of Sc, with a displaced Sc atom 3.7 Å from it. Nearest to the guest are 6 O at 1.96 to 2.07 Å."}, "B": {"r2SCAN_energy_eV": 0.12, "is": "Sb on a site of Sc, with a displaced Sc atom 4.0 Å from it. Nearest to the guest are 6 O at 1.96 to 2.12 Å."}, "C": {"r2SCAN_energy_eV": 0.74, "is": "Sb on a site of Sc, with a displaced Sc atom 2.8 Å from it. Nearest to the guest are 6 O at 1.93 to 2.07 Å."}, "D": {"r2SCAN_energy_eV": 0.87, "is": "Sb 0.3 Å from a site of Sc, with a displaced Sc atom 2.7 Å from it. Nearest to the guest are 6 O at 1.93 to 2.09 Å."}, "E": {"r2SCAN_energy_eV": 0.96, "is": "Sb between the sites. Nearest to the guest are 6 O at 1.97 to 2.02 Å."}, "F": {"r2SCAN_energy_eV": 1.02, "is": "Sb between the sites. Nearest to the guest are 6 O at 1.95 to 2.09 Å."}, "G": {"r2SCAN_energy_eV": 1.22, "is": "Sb on a site of Sc, with a displaced Sc atom 2.8 Å from it. Nearest to the guest are 6 O at 1.93 to 2.19 Å."}, "H": {"r2SCAN_energy_eV": 1.39, "is": "Sb between the sites, with a displaced Sc atom 3.0 Å from it. Nearest to the guest are 5 O at 1.92 to 2.01 Å."}, "I": {"r2SCAN_energy_eV": 1.73, "is": "Sb between the sites, with a displaced Sc atom 3.2 Å from it. Nearest to the guest are 6 O at 1.92 to 2.08 Å."}, "J": {"r2SCAN_energy_eV": 2.38, "is": "Sb on a site of Sc, with a displaced Sc atom 2.6 Å from it. Nearest to the guest are 4 O at 1.89 to 2.01 Å and 2 O at 2.27 Å."}}, "hops": [{"hop": 1, "between": ["I", "C"], "largest_moves": "Sb by 1.3 Å", "r2SCAN_energies_along_it_eV": [1.73, 2.14, 1.61, 1.05, 0.74]}, {"hop": 2, "between": ["I", "H"], "largest_moves": "Sb by 1.8 Å, Sc by 1.8 Å and Sc by 1.6 Å", "r2SCAN_energies_along_it_eV": [1.73, 2.03, 2.66, 3.04, 3.21, 3.07, 2.44, 2.09, 2.08, 1.61, 1.39], "is_the_highest": true}, {"hop": 3, "between": ["H", "D"], "largest_moves": "Sb by 0.9 Å", "r2SCAN_energies_along_it_eV": [1.39, 1.85, 1.52, 1.02, 0.87]}, {"hop": 4, "between": ["C", "G"], "largest_moves": "Sc by 2.3 Å", "r2SCAN_energies_along_it_eV": [0.74, 1.02, 1.96, 2.51, 2.06, 1.42, 1.22]}, {"hop": 5, "between": ["G", "B"], "largest_moves": "Sc by 2.0 Å", "r2SCAN_energies_along_it_eV": [1.22, 1.49, 2.02, 1.4, 0.42, 0.12]}, {"hop": 6, "between": ["A", "B"], "largest_moves": "Sc by 2.4 Å and Sc by 2.4 Å", "r2SCAN_energies_along_it_eV": [0.0, 0.49, 1.46, 1.54, 1.64, 1.68, 1.32, 1.05, 0.12]}, {"hop": 7, "between": ["J", "A"], "largest_moves": "Sc by 2.0 Å", "r2SCAN_energies_along_it_eV": [2.38, 2.51, 2.66, 1.84, 0.41, 0.0]}], "a_sequence_of_hops_that_repeats": [1, 2, 3, 3, 2, 1, 4, 5, 6, 7, 7, 6, 5, 4], "at_the_highest_saddle": "Nearest to the guest are 5 O at 1.89 to 1.98 Å."}, "r2SCAN_as_relaxed_by_sites_in_the_supercell_eV": {"80": 2.67, "320": 3.21, "80, for the larger cell's form and saddle": 3.31}, "structures": {"about": "The cells are the host's r²SCAN ones. The atoms are those within 4.5 Å of the guest, in Å from it, as r²SCAN relaxed them. The saddle needn't lie beside the lowest form.", "space_group": "Ia-3 (206)", "conventional_cell_ang": [[9.835, 0.0, 0.0], [0.0, 9.835, 0.0], [0.0, 0.0, 9.835]], "supercell_ang": [[-9.835, 9.835, 9.835], [9.835, -9.835, 9.835], [9.835, 9.835, -9.835]], "lowest_form": ["Sb 0.00 0.00 0.00", "O -0.91 -1.41 1.02", "O 0.87 -1.45 -1.00", "O -1.30 0.58 -1.42", "O 1.29 0.52 1.46", "O 1.27 1.15 -1.07", "O -1.23 1.22 1.13", "Sc 0.01 2.14 -2.52", "Sc 2.13 -0.38 -2.51", "Sc 2.55 2.10 0.36", "Sc -2.15 -0.43 2.54", "Sc 0.35 1.77 2.85", "Sc -2.68 1.97 -0.56", "O 0.85 3.30 1.17", "O -0.98 3.39 -0.90", "Sc -1.19 3.32 1.24", "Sc -0.04 -2.86 -2.48", "Sc 0.05 -2.87 2.49", "Sc 2.49 -2.86 -0.33", "Sc -2.50 -2.86 0.33", "Sc 2.90 -0.47 2.49", "Sc -2.88 -0.48 -2.53", "O -1.31 -1.45 -3.40", "O 1.31 -1.43 3.42", "O 0.91 0.82 -3.80", "O -0.94 0.72 3.91", "O 3.59 -1.44 -1.50", "O -3.60 -1.44 1.51", "O 3.96 0.79 1.08", "O -1.40 -3.76 -1.17", "O 1.40 -3.76 1.18", "O -3.56 -1.92 -1.18", "O 3.56 -1.93 1.18", "O -4.08 0.73 -1.15", "O 1.38 -1.87 -3.70", "O -1.39 -1.91 3.72"], "highest_saddle": ["Sb 0.00 0.00 0.00", "O 1.53 -1.03 -0.42", "O -1.08 1.53 -0.39", "O -1.10 -0.71 1.42", "O -1.17 -0.92 -1.28", "O 0.93 1.24 1.24", "Sc -2.79 0.19 0.15", "O 1.51 -1.16 2.22", "Sc 2.82 0.09 1.00", "Sc -0.33 -0.21 -3.03", "Sc 0.77 -2.78 1.25", "Sc 0.09 0.12 3.14", "Sc -0.01 3.14 0.53", "O 1.09 1.28 -2.84", "O 3.56 1.02 -0.62", "O 1.07 -3.62 -0.50", "Sc 2.22 -2.49 -1.98", "O 1.19 -1.39 -3.43", "O -1.62 1.27 -3.35", "Sc -2.16 2.70 -1.98", "O 1.28 3.65 -1.02", "O -0.93 -3.55 1.68", "O -3.55 1.04 1.71", "O -3.68 1.56 -1.00", "Sc -2.83 -2.38 -1.99", "O -3.98 -1.20 -0.59", "Sc 2.78 2.54 -1.91", "O -1.23 1.50 3.90", "O -1.27 3.68 2.07", "O -1.38 4.15 -0.64", "Sc -2.14 -2.44 3.05"]}, "notes_on_the_results": {"doubts": ["r²SCAN's barrier changed by +0.54 eV from the smaller supercell to the larger, so it may not be converged in the cell's size."]}, "warnings_in_any_run_including_those_set_aside": {"cutoff_below_recommended": "The cutoff of 420 eV is below the recommended 500 eV.", "changed_orbitals": "An atom's p, d or f electrons moved to other orbitals or atoms between two SCF runs.", "neb_end_point": "The first end point is at least 1.100 eV higher than another geometry on the same side of the energy maximum, so the barrier from this end point is underestimated."}, "run_times": ["a first look at one charge, with several r²SCAN relaxations side by side, in our DFT code (81 atoms): 148 s on 16 vCPUs (AMD EPYC).", "a stretch of the search, which is many r²SCAN relaxations and elastic bands, in our DFT code, 3 runs (81 to 321 atoms): 662 to 6,263 s each on 16 vCPUs (AMD EPYC).", "r²SCAN single point, in our DFT code, 2 runs (81 atoms): 20 to 25 s each on 16 vCPUs (AMD EPYC).", "r²SCAN single point, at the higher cutoff and on the finer mesh, in our DFT code, 3 runs (321 atoms): 136 to 164 s each on 16 vCPUs (AMD EPYC).", "relaxations in r²SCAN and then in HSE06, in our DFT code, 2 runs (81 atoms): 67 to 71 s each on 16 vCPUs (AMD EPYC).", "elastic bands in r²SCAN and then in HSE06, with their ends' relaxations, in our DFT code (81 atoms): 576 s on 16 vCPUs (AMD EPYC).", "HSE06 single point, in our DFT code (81 atoms): 53 s on 16 vCPUs (AMD EPYC).", "r²SCAN single points that test a closed shell against spin-polarised states, in our DFT code, 3 runs (81 to 321 atoms): 66 to 290 s each on 16 vCPUs (AMD EPYC, Intel Xeon)."]}